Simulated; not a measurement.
{"formula": "Ba2GeS4", "space_group": "Ama2", "property": "Bader charges", "method": {"name": "r²SCAN+rVV10, with Bader's analysis of the density", "program": "our DFT code", "known_error": "In our tests on over 100 crystals, our DFT code's and VASP's mean charges of an element differed by 0.01 e in the median, and by about 0.3 e at most, in perchlorates, where our DFT code's match a calculation with all the electrons."}, "notes": ["A Bader charge is not an oxidation state: in a salt it's usually smaller, and in an alloy it also counts how the atoms share the space.", "Our own script averages the atoms' charges, and gives any maximum of the density on a bond between two like atoms of a non-metal or metalloid to those atoms.", "The remaining notes are on the crystal's structure and ground state.", "The gap in r²SCAN+rVV10 is typically 20 to 30% too narrow, by our tests."], "values": {"mean_charges_e": {"Ba": 1.51, "Ge": 1.41, "S": -1.11}, "mean_basin_volumes_Å3": {"Ba": 27.6, "Ge": 12.8, "S": 32.9}}, "structure": {"cell": {"a": 10.172, "b": 10.58, "c": 7.438}, "sites": [["Ba", "4a", 0, 0, 0], ["Ba", "4b", 0.25, 0.1827, 0.4504], ["Ge", "4b", 0.25, 0.2799, 0.966], ["S", "4b", 0.25, 0.0922, 0.8302], ["S", "4b", 0.25, 0.4219, 0.7437], ["S", "8c", 0.0694, 0.2905, 0.1342]], "relaxed_in": "r²SCAN+rVV10", "starting_structure": "a calculated one from the Open Quantum Materials Database"}, "ground_state": {"method": "r²SCAN+rVV10", "program": "our DFT code", "energy_above_hull_meV_per_atom": 50, "magnetic_order": "none"}, "notes_on_the_results": {"notes": ["The remaining notes are on the crystal's structure and ground state.", "The crystal lies 50 meV per atom above another structure of this formula, one built by analogy with a form of Sr₂GeS₄, in space group P2_1/m.", "Another structure of this formula, a measured one (COD 1538526) in space group Pnma, lies 35 meV per atom below the crystal."]}, "run_times": {"this_property": ["Our DFT code, r²SCAN+rVV10 single point with Bader charges (14 atoms, 96 k-points): 49 s on 4 vCPUs (Intel Xeon)."]}}